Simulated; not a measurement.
{"series": "Ions by the loss of Br from SnFₙBr2, in the gas", "what_changes": "the number of F ligands, n", "about": "These values are gathered from the members' own records, and the series may have further members that aren't given here. A pair of members is compared in the methods that have both. The methods disagree on it if two put it in opposite orders, each by more than any stated margin, and it's otherwise too close to tell if one is within that margin. Signs are counted likewise. A percentage is null where the mean size is within the margin. Agreement between methods doesn't show that they're right.", "quantities": [{"quantity": "the threshold at 0 K of dissociative attachment, with the electron on what is lost, in eV", "methods_and_checks": ["A threshold is the least energy that an electron has to bring for the parts at rest, with no barrier or resonance calculated, and a negative one means that the step gives out energy. Single points in PySCF, in a triple-zeta basis with diffuse functions (quadruple zeta for CCSD(T)), on ωB97X-D3(BJ) structures, with a shared spin–orbit shift and, unless the value is vertical, zero-point energy. A member may never have been made. Each ion has the lowest form that any start reached. Other isomers weren't searched for, and may lie lower. Thresholds of attachment aren't checked against measurements."], "members": [{"member": "e⁻ + SnBr2 → SnBr + Br⁻", "ωB97M-V": 0.01, "PBE0-D3(BJ)": 0.1, "r²SCAN-D4": 0.09, "B2GP-PLYP-D3(BJ)": 0.13, "CCSD(T)": 0.03}, {"member": "e⁻ + SnFBr2 → SnFBr + Br⁻", "ωB97M-V": -2.02, "PBE0-D3(BJ)": -1.87, "r²SCAN-D4": -1.82, "B2GP-PLYP-D3(BJ)": -2.0, "CCSD(T)": -2.05}, {"member": "e⁻ + SnF2Br2 → SnF2Br + Br⁻", "ωB97M-V": -0.29, "PBE0-D3(BJ)": -0.28, "r²SCAN-D4": -0.35, "B2GP-PLYP-D3(BJ)": -0.24, "CCSD(T)": -0.2}], "agreement": {"margin": 0.05, "all methods": {"on_each_member's_sign": {"agree": 2, "disagree": 0, "too_close_to_tell": 1}, "on_each_pair's_order": {"agree": 3, "disagree": 0}}, "PBE0-D3(BJ) against ωB97M-V": {"on_each_member's_sign": {"agree": 2, "disagree": 0, "too_close_to_tell": 1}, "on_each_pair's_order": {"agree": 3, "disagree": 0}, "mean_difference": 0.0833, "mean_absolute_difference_as_percent_of_the_mean_size": 10.8, "mean_absolute_difference_in_changes_between_members_as_percent_of_their_mean_size": 6.9}, "r²SCAN-D4 against ωB97M-V": {"on_each_member's_sign": {"agree": 2, "disagree": 0, "too_close_to_tell": 1}, "on_each_pair's_order": {"agree": 3, "disagree": 0}, "mean_difference": 0.0733, "mean_absolute_difference_as_percent_of_the_mean_size": 14.7, "mean_absolute_difference_in_changes_between_members_as_percent_of_their_mean_size": 12.8}, "B2GP-PLYP-D3(BJ) against ωB97M-V": {"on_each_member's_sign": {"agree": 2, "disagree": 0, "too_close_to_tell": 1}, "on_each_pair's_order": {"agree": 3, "disagree": 0}, "mean_difference": 0.0633, "mean_absolute_difference_as_percent_of_the_mean_size": 8.2, "mean_absolute_difference_in_changes_between_members_as_percent_of_their_mean_size": 4.9}, "CCSD(T) against ωB97M-V": {"on_each_member's_sign": {"agree": 2, "disagree": 0, "too_close_to_tell": 1}, "on_each_pair's_order": {"agree": 3, "disagree": 0}, "mean_difference": 0.0267, "mean_absolute_difference_as_percent_of_the_mean_size": 6.0, "mean_absolute_difference_in_changes_between_members_as_percent_of_their_mean_size": 5.9}}}, {"quantity": "the threshold at 0 K of dissociative ionisation, in eV", "methods_and_checks": ["A threshold is the least energy that an electron has to bring for the parts at rest, with no barrier or resonance calculated, and a negative one means that the step gives out energy. Single points in PySCF, in a triple-zeta basis with diffuse functions (quadruple zeta for CCSD(T)), on ωB97X-D3(BJ) structures, with a shared spin–orbit shift and, unless the value is vertical, zero-point energy. A member may never have been made. Each ion has the lowest form that any start reached. Other isomers weren't searched for, and may lie lower. The check that follows covers only the members that are marked as within it. On 16 measured thresholds of dissociative ionisation (of halomethanes, three hydrides and three carbonyls), ωB97M-V is off by a mean of 0.25 eV (2.1%), which passes the limit of 3% that was set beforehand, as do its trends."], "members": [{"member": "e⁻ + SnBr2 → SnBr⁺ + Br + 2 e⁻", "ωB97M-V": 10.34, "PBE0-D3(BJ)": 10.48, "r²SCAN-D4": 10.58, "B2GP-PLYP-D3(BJ)": 10.41, "CCSD(T)": 10.39}, {"member": "e⁻ + SnFBr2 → SnFBr⁺ + Br + 2 e⁻", "ωB97M-V": 11.31, "PBE0-D3(BJ)": 11.4, "r²SCAN-D4": 11.49, "B2GP-PLYP-D3(BJ)": 11.36, "CCSD(T)": 11.37}, {"member": "e⁻ + SnF2Br2 → SnF2Br⁺ + Br + 2 e⁻", "ωB97M-V": 12.23, "PBE0-D3(BJ)": 12.29, "r²SCAN-D4": 12.35, "B2GP-PLYP-D3(BJ)": 12.29, "CCSD(T)": 12.31}], "agreement": {"margin": 0.05, "all methods": {"on_each_member's_sign": {"agree": 3, "disagree": 0}, "on_each_pair's_order": {"agree": 3, "disagree": 0}}, "PBE0-D3(BJ) against ωB97M-V": {"on_each_member's_sign": {"agree": 3, "disagree": 0}, "on_each_pair's_order": {"agree": 3, "disagree": 0}, "mean_difference": 0.0967, "mean_absolute_difference_as_percent_of_the_mean_size": 0.9, "mean_absolute_difference_in_changes_between_members_as_percent_of_their_mean_size": 4.2}, "r²SCAN-D4 against ωB97M-V": {"on_each_member's_sign": {"agree": 3, "disagree": 0}, "on_each_pair's_order": {"agree": 3, "disagree": 0}, "mean_difference": 0.18, "mean_absolute_difference_as_percent_of_the_mean_size": 1.6, "mean_absolute_difference_in_changes_between_members_as_percent_of_their_mean_size": 6.3}, "B2GP-PLYP-D3(BJ) against ωB97M-V": {"on_each_member's_sign": {"agree": 3, "disagree": 0}, "on_each_pair's_order": {"agree": 3, "disagree": 0}, "mean_difference": 0.06, "mean_absolute_difference_as_percent_of_the_mean_size": 0.5, "mean_absolute_difference_in_changes_between_members_as_percent_of_their_mean_size": 1.1}, "CCSD(T) against ωB97M-V": {"on_each_member's_sign": {"agree": 3, "disagree": 0}, "on_each_pair's_order": {"agree": 3, "disagree": 0}, "mean_difference": 0.0633, "mean_absolute_difference_as_percent_of_the_mean_size": 0.6, "mean_absolute_difference_in_changes_between_members_as_percent_of_their_mean_size": 1.6}}}, {"quantity": "the threshold at 0 K of dissociative attachment, with the electron on what remains, in eV", "methods_and_checks": ["A threshold is the least energy that an electron has to bring for the parts at rest, with no barrier or resonance calculated, and a negative one means that the step gives out energy. Single points in PySCF, in a triple-zeta basis with diffuse functions (quadruple zeta for CCSD(T)), on ωB97X-D3(BJ) structures, with a shared spin–orbit shift and, unless the value is vertical, zero-point energy. A member may never have been made. Each ion has the lowest form that any start reached. Other isomers weren't searched for, and may lie lower. Thresholds of attachment aren't checked against measurements."], "members": [{"member": "e⁻ + SnBr2 → SnBr⁻ + Br", "ωB97M-V": 1.87, "PBE0-D3(BJ)": 1.93, "r²SCAN-D4": 1.92, "B2GP-PLYP-D3(BJ)": 2.0, "CCSD(T)": 1.86}, {"member": "e⁻ + SnFBr2 → SnFBr⁻ + Br", "ωB97M-V": -0.22, "PBE0-D3(BJ)": -0.06, "r²SCAN-D4": 0.01, "B2GP-PLYP-D3(BJ)": -0.16, "CCSD(T)": -0.21}, {"member": "e⁻ + SnF2Br2 → SnF2Br⁻ + Br", "ωB97M-V": -1.15, "PBE0-D3(BJ)": -1.0, "r²SCAN-D4": -0.97, "B2GP-PLYP-D3(BJ)": -1.12, "CCSD(T)": -1.07}], "agreement": {"margin": 0.05, "all methods": {"on_each_member's_sign": {"agree": 2, "disagree": 0, "too_close_to_tell": 1}, "on_each_pair's_order": {"agree": 3, "disagree": 0}}, "PBE0-D3(BJ) against ωB97M-V": {"on_each_member's_sign": {"agree": 3, "disagree": 0}, "on_each_pair's_order": {"agree": 3, "disagree": 0}, "mean_difference": 0.123, "mean_absolute_difference_as_percent_of_the_mean_size": 11.4, "mean_absolute_difference_in_changes_between_members_as_percent_of_their_mean_size": 3.3}, "r²SCAN-D4 against ωB97M-V": {"on_each_member's_sign": {"agree": 2, "disagree": 0, "too_close_to_tell": 1}, "on_each_pair's_order": {"agree": 3, "disagree": 0}, "mean_difference": 0.153, "mean_absolute_difference_as_percent_of_the_mean_size": 14.2, "mean_absolute_difference_in_changes_between_members_as_percent_of_their_mean_size": 6.0}, "B2GP-PLYP-D3(BJ) against ωB97M-V": {"on_each_member's_sign": {"agree": 3, "disagree": 0}, "on_each_pair's_order": {"agree": 3, "disagree": 0}, "mean_difference": 0.0733, "mean_absolute_difference_as_percent_of_the_mean_size": 6.8, "mean_absolute_difference_in_changes_between_members_as_percent_of_their_mean_size": 3.3}, "CCSD(T) against ωB97M-V": {"on_each_member's_sign": {"agree": 3, "disagree": 0}, "on_each_pair's_order": {"agree": 3, "disagree": 0}, "mean_difference": 0.0267, "mean_absolute_difference_as_percent_of_the_mean_size": 3.1, "mean_absolute_difference_in_changes_between_members_as_percent_of_their_mean_size": 3.0}}}]}